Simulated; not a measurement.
{"fragment": "CH3N(CH2)CH3", "formula": "C3H8N", "face": "Ni(111)", "about": "Part of a network of reactions for the thermal atomic layer deposition of Ni on itself. The slab was cut from the crystal at rev-vdW-DF2's lattice (a = 3.497 Å), and is 6.1 Å thick, with its lowest 50% of atoms held. It's a magnet in rev-vdW-DF2, with up to 0.7 μB on an atom, and the learned potentials that proposed its structures take no spin. In rev-vdW-DF2's tests of this slab with Cl, CO and an adatom, a finer k-mesh than the energies' moved an energy of adsorption by up to 0.01 eV (0.8%), a wider cell (where the site was the same) by 0.007 eV (0.4%), and more held layers by 0.01 eV (0.6%), where the percentages are of those energies' mean size. r²SCAN+rVV10 makes the clean slab a stronger magnet than rev-vdW-DF2 does (0.81 μB an atom against 0.65), and can stand apart on it: counted from CH₄ and H₂, it puts a C atom 0.48 eV higher, against at most 0.13 on the pure metals without spin.", "method": "Plane-wave PAW DFT. rev-vdW-DF2 made the structures and vibrations, from starts that learned potentials proposed, and r²SCAN+rVV10, optB88-vdW and RPBE are single points on those structures. optB88-vdW is close kin to rev-vdW-DF2, so their agreement shows little, and RPBE has no dispersion, so it binds large fragments too weakly. A star marks what is adsorbed. Each fragment is alone in its cell on a clean face, where a film that grows is crowded and rough. Energies are electronic, with no zero-point energy unless they say so. The slab is Ni64, with its lowest 32 atoms held, in a cell of 0.85 nm² by 22.5 Å, with a dipole correction. Its k-mesh is 2×2 shifted for structures and 3×3 shifted for energies, which are extrapolated from a Gaussian smearing of 0.2 eV. Each energy had a search for lower electronic states. rev-vdW-DF2's also tested for a magnet, and the other methods have spin only where it found one. Free molecules and solids were relaxed in rev-vdW-DF2 too, in cells and meshes of their own, and each method has one cutoff for them and the slab. Atoms count as bonded within 1.22 times the sum of their covalent radii plus 0.1 Å, and hollows of different stacking aren't told apart. Wavenumbers are with the slab held still, so by the reduced mass the stretch of a bond to one of its atoms is too low, by up to about half where that atom is much the lighter.", "search": "The learned potential PET-MAD relaxed 112 starts, which were made by docking it at random sites. It then tried 64 changes to the lowest. Another learned potential relaxed 144 more starts. DFT relaxed 2 of the proposed structures.", "known_errors": ["Against 9 binding energies of H, O and small molecules on Ru, Rh and Ir, derived from measurements, the mean absolute error was 0.33 eV (29% of the mean size) in rev-vdW-DF2, 0.49 (43%) in r²SCAN+rVV10, 0.33 (29%) in optB88-vdW and 0.29 (25%) in RPBE. In rev-vdW-DF2, all of them were too strong. RPBE's error is mostly that of NH₃ and two alkanes, which it binds too weakly or not at all. In rev-vdW-DF2, 7 differences between them of over 0.2 eV (0.61 on average) were 25% off, and 100% had the right sign. So rev-vdW-DF2 missed our pass mark (0.2 eV and 25%, with differences under 50% off and 85% right in sign). Trends between faces are barely tested. No measured case had a halogen, a precursor or a large ligand, or was on Mo or a compound.", "A random 75 early fragments were searched again, about three times as hard and from another seed. In rev-vdW-DF2 that found a state over 0.1 eV lower (3% of a mean formation energy) in 6 of them, by at most 0.8 eV. The larger ones among them had had about 50 to 65 starts on PET-MAD, where later ones have 112."], "formation_energy_eV": {"reaction": "3 CH4(g) + NH3(g) → CH3N(CH2)CH3* + 3.5 H2(g)", "rev-vdW-DF2": 2.0, "r²SCAN+rVV10": 2.22, "optB88-vdW": 2.0, "RPBE": 3.81, "range": "1.81 eV, 72% of their mean size (0.22 eV without RPBE)", "signs": "agree"}, "in_rev-vdW-DF2": {"bonded": "C to 2 Ni; N to 1 Ni", "bonds_to_the_slab_Å": {"C1–Ni(s)": [2.09, 2.1], "N4–Ni(s)": [2.0]}, "own_bonds_Å": {"C1–N4": 1.47, "N4–C5": 1.48, "N4–C9": 1.48}, "bader_charge_e": -0.13, "bader_charges_e": {"C1": -0.01, "N4": -0.94, "C5": 0.29, "C9": 0.29}, "work_function_eV": {"clean": 5.33, "with_it": 3.97}, "d_band_centre_of_the_bonded_atoms_when_clean_eV": -1.46, "moment_of_the_cell_μB": {"clean": 41.45, "with_it": 40.61}, "largest_move_of_a_slab_atom_Å": 0.16, "wavenumbers_cm-1": "84 101 125 196 213 254 271 273 326 435 466 485 781 942 988 1044 1050 1076 1146 1220 1222 1321 1376 1403 1410 1419 1430 1436 2799 2848 2884 2886 2952 2954 3025 3027", "poses_and_their_eV_above_it_on_the_structures_mesh": [["C to 2 Ni; N to 1 Ni", 0.0], ["C to 1 Ni; N to 1 Ni", 0.04]], "structure_Å": "C1 0.00 0.00 1.72; H2 0.01 -1.04 2.13; H3 0.90 0.51 2.13; N4 -1.23 0.71 2.11; C5 -2.18 -0.13 2.86; H6 -3.14 0.40 2.95; H7 -2.35 -1.08 2.33; H8 -1.78 -0.35 3.87; C9 -0.97 1.96 2.86; H10 -0.59 1.71 3.87; H11 -0.23 2.57 2.33; H12 -1.91 2.53 2.95; Ni(s) 0.97 0.85 0.07; Ni(s) -0.25 -1.26 0.07; Ni(s) -1.56 0.90 0.15"}, "run_times": ["a search for a fragment's poses with the learned potential PET-MAD (76 atoms): 637 s on 16 vCPUs (Intel Xeon).", "relaxations with a learned potential, and not DFT (76 atoms): 27 s on one shared H100.", "rev-vdW-DF2 relaxation of a slab, 3 runs (64 to 76 atoms): 78 to 612 s each on 16 vCPUs (AMD EPYC, Intel Xeon).", "rev-vdW-DF2 single point on a slab, with a search for lower electronic states, 4 runs (64 to 76 atoms): 145 to 350 s each on 16 vCPUs (AMD EPYC, Intel Xeon).", "r²SCAN+rVV10 single point on a slab, with a search for lower electronic states, 2 runs (64 to 76 atoms): 475 to 550 s each on 16 vCPUs (AMD EPYC, Intel Xeon).", "optB88-vdW single point on a slab, with a search for lower electronic states, 2 runs (64 to 76 atoms): 158 to 165 s each on 16 vCPUs (AMD EPYC).", "RPBE single point on a slab, with a search for lower electronic states, 2 runs (64 to 76 atoms): 285 to 316 s each on 16 vCPUs (Intel Xeon).", "rev-vdW-DF2 force constants of an adsorbate by finite differences in the DFT code, 2 runs (76 atoms): 589 to 1,463 s each on 16 vCPUs (AMD EPYC)."]}